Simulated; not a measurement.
{"formula": "LaMgAgAu", "space_group": "F-43m", "property": "Bader charges", "method": {"name": "r²SCAN, with Bader's analysis of the density", "program": "our DFT code", "known_error": "In our tests on over 100 crystals, our DFT code's and VASP's mean charges of an element differed by 0.01 e in the median, and by about 0.3 e at most, in perchlorates, where our DFT code's match a calculation with all the electrons."}, "notes": ["A Bader charge is not an oxidation state: in a salt it's usually smaller, and in an alloy it also counts how the atoms share the space.", "Our own script averages the atoms' charges, and gives any maximum of the density on a bond between two like atoms of a non-metal or metalloid to those atoms.", "Electrons between the atoms, as in an electride, count as an atom's unless the density has a maximum there.", "The values leave out spin–orbit coupling."], "structure": {"cell": {"a": 7.19}, "sites": [["La", "4a", 0, 0, 0], ["Mg", "4b", 0.5, 0.5, 0.5], ["Ag", "4c", 0.25, 0.25, 0.25], ["Au", "4d", 0.75, 0.75, 0.75]], "relaxed_in": "r²SCAN", "starting_structure": "a calculated one from the Alexandria database"}, "values": {"mean_charges_e": {"La": 1.48, "Mg": 1.41, "Ag": -1.15, "Au": -1.74}, "mean_basin_volumes_Å3": {"La": 21.6, "Mg": 8.5, "Ag": 29.0, "Au": 33.8}}, "ground_state": {"method": "r²SCAN", "program": "our DFT code", "energy_above_hull_meV_per_atom": 59, "magnetic_order": "none"}, "run_times": {"this_property": ["Our DFT code, r²SCAN single point with Bader charges (4 atoms, 13×13×13 k-mesh): 14 s on 4 vCPUs (AMD EPYC)."]}}